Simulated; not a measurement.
{"formula": "MnF2", "space_group": "P4_2/mnm", "property": "the gap and the moments in a hybrid functional", "method": {"name": "a hybrid functional, starting from the crystal as relaxed in r²SCAN+U (U = 1.7 eV on Mn)", "program": "dft", "settings": {"hybrid": "PBE0"}, "run_in": "PBE0", "as_run": ["The DFT code calculated the crystal as relaxed in r²SCAN+U, with no atom moved and in its magnetic order, in PBE0, which has 25% exact exchange at every range, with the rest of exchange and correlation from PBE."], "in_general": "Bands and any moments are made self-consistent in the hybrid from the ground state's magnetic order, with atoms held and without spin–orbit coupling. The less a crystal screens, the more exact exchange it needs. In our tests against 125 nonmagnetic solids' measured gaps, HSE06 was mostly nearer where PBE0 gave under 5 eV, which averaged 0.5 too wide. PBE0 was nearer above. Beyond 6.5 eV both fell short. The DFT code gives the levels and the moments, and our own scripts find the band edges among them."}, "notes": ["The DFT code calculated the crystal as relaxed in r²SCAN+U, with no atom moved and in its magnetic order, in PBE0, which has 25% exact exchange at every range, with the rest of exchange and correlation from PBE."], "values": {"band_gap_by_PBE0_in_eV": 5.56}, "structure": {"cell": {"a": 4.887, "c": 3.319}, "sites": [["Mn", "2a", 0, 0, 0], ["F", "4f", 0.3051, 0.3051, 0]], "relaxed_in": "r²SCAN+U (U = 1.7 eV on Mn)", "starting_structure": "a measured one from the Crystallography Open Database"}, "notes_on_the_results": {"notes": ["Band gap (PBE0): 5.56 eV, indirect, from X to Γ. The least direct gap is 5.60 eV, at Γ. r²SCAN+U's own gap is 3.65 eV, and its least direct gap is 3.69 eV.", "Moments in PBE0: Mn 4.27 (4.26 before) μB, with a net moment of 0.00 μB per formula unit."]}, "run_times": {"this_calculation": ["PBE0 single point with band energies (6 atoms, 64 k-points, bands at 2 k-points, spin-polarised): 16 s on 16 vCPUs (Intel Xeon)."]}}